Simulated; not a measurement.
{"film": "amorphous SiO₂ of low density", "gas": "Ne", "method": "Plane-wave PAW DFT in VASP 6.6.1, at Γ, in fixed periodic cells with one neutral molecule or atom of the gas. The learned potential PET-MAD-S 1.6, with D3, proposed the sites and paths, and chose the optimiser's steps. Any structure here was then relaxed on r²SCAN+rVV10's own forces, with a cutoff of 400 eV and VASP's standard PAW datasets for most non-metals. Those settings also gave the vibrations, and leave multiple bonds such as N₂'s about 1% too long. Energies are single points at those structures, with more accurate datasets and a cutoff of 600 eV, in r²SCAN+rVV10, rev-vdW-DF2, PBE0-D3(BJ) and r²SCAN. The last lacks long-range dispersion, and any of them may prefer another site or path than the first's. Spin is assumed to be absent. Energies have no zero-point or thermal term, unless they say so.", "cells": "The film is modelled by 5 periodic cells, with no surface, which were chosen from 12 for a low energy and a wide gap. Each was built from chosen groups, with no dangling bond, by Wooten, Winer and Weaire's bond switching on our own rough springs, at a chosen 1.8 g/cm³, so its chemistry is assumed, and a deposited film has more defects. The learned potential PET-MAD-S 1.6 then relaxed each, with or without a brief anneal, and kept whichever of 60 or more local disturbances lowered it, and r²SCAN+rVV10 relaxed it to zero stress. This case tried 5 of them, with their atoms relaxed again in VASP.", "check_against_measurements": "This case has no verdict of its own. r²SCAN+rVV10's medians, with zero-point energy, were compared with measurements by marks that were set beforehand. For He, Ne, H₂, O₂, Ar and N₂ in plain, melt-quenched amorphous SiO₂ they're 0.07 eV from silica glass's heats of solution on average, and five bind too strongly. That passes the mark of 0.1 eV, but is 64% of their mean size, so it shows little more than that they're small. SiO₂ of ordinary density that was built by bond switching does the same.", "known_errors": "These are in r²SCAN+rVV10, with percentages of the values' mean size. A case's cells scatter by 0.12 eV (33%) on average, as a standard deviation, so a median of five is itself rough. In cells of 22 films, nearly all of light elements, eight k-points, relaxing at the final settings, or single points in a second code (our DFT code) each moved the value by at most 0.006 eV (under 2%) on average, as did eight copies of the cell with one molecule, in the learned potential. A harder search from another seed found a site more than 0.05 eV lower in 1 of 30 cells, by 0.38 eV (57% of that one).", "film_alone": {"atoms_in_a_cell": {"Si": 36, "O": 72}, "density_g_per_cm3": 1.95, "median_gap_at_Γ_eV": {"r²SCAN+rVV10": 6.31, "rev-vdW-DF2": 5.48, "PBE0-D3(BJ)": 8.24, "r²SCAN": 6.42}}, "definitions": "A cell's energy of solution is that of moving one molecule or atom from the vacuum to the lowest site found in that cell, and is negative where it binds. The gas has to stay whole, with no new covalent bond, though it may bind to a metal's ion, and H₂O, NH₃, HF and H₂ to any cation. The potential relaxed it from dozens of starts in each cell, and r²SCAN+rVV10 from the lowest few of those. A real film also has rare sites that cells so small lack, which could hold the first of a gas more tightly. The gas's vibrations are harmonic, with the film held. One whose force constant is negative or under 0.05 eV/Å² is listed as soft, and is raised to that wherever it's used. The film's strain energy is that of its atoms as they stand, with the gas taken away, minus the relaxed film's. Two of the film's atoms count as bonded up to 0.33 Å beyond their covalent radii's sum, but not a metal to a metal, Si or Ge, nor two cations that only share an edge. A bond is listed as broken or made only if their distance also changes by more than 0.5 Å.", "cells_with_a_value": 5, "median_energy_of_solution_eV": {"r²SCAN+rVV10": -0.13, "rev-vdW-DF2": -0.09, "PBE0-D3(BJ)": -0.08, "r²SCAN": -0.05}, "methods_with_dispersion_agree": {"on_the_sign": true, "spread_eV": 0.05, "as_a_percent_of_r²SCAN+rVV10's": 38}, "r²SCAN+rVV10's_median_with_the_gas's_zero-point_energy_eV": -0.13, "by_cell": {"cell 1": {"energy_above_the_free_gas_eV": {"r²SCAN+rVV10": -0.14, "rev-vdW-DF2": -0.09, "PBE0-D3(BJ)": -0.08, "r²SCAN": -0.06}, "r²SCAN+rVV10": {"zero-point_energy_above_the_free_gas's_eV": 0.01, "gas's_wavenumbers_per_cm": [50, 50, 60], "nearest_contacts_Å": "Ne···O 3.01, Ne···O 3.13, Ne···O 3.16, Ne···O 3.18, Ne···O 3.29, Ne···O 3.29", "gas's_Bader_charge": -0.01, "from_its_centre_to_the_untouched_film's_nearest_atom_Å": 3.0, "film's_largest_move_Å": "O 0.02", "film's_strain_energy_eV": 0.0, "film's_bonds_changed": "none", "film's_atoms_within_4_Å_of_that_centre": "O 2.75 0.95 0.77; O -0.65 -0.12 3.07; O -2.75 1.46 -0.49; O -1.93 -1.94 1.62; O -0.74 3.20 -0.15; O -0.71 2.26 2.29; O 3.15 -0.95 -1.00; Si -0.94 -1.67 2.87; O 0.52 -2.30 2.61; O -1.36 2.15 -2.43; Si -1.98 2.76 -1.07; Si 0.03 1.30 3.34; Si -0.07 3.35 1.30; Si 2.49 2.07 1.89; O 1.54 3.20 1.22; O 1.64 1.37 3.10; Si 3.81 -0.11 0.20"}}, "cell 2": {"energy_above_the_free_gas_eV": {"r²SCAN+rVV10": -0.11, "rev-vdW-DF2": -0.08, "PBE0-D3(BJ)": -0.06, "r²SCAN": -0.04}, "r²SCAN+rVV10": {"zero-point_energy_above_the_free_gas's_eV": 0.01, "gas's_wavenumbers_per_cm": ["soft", 40, 70], "nearest_contacts_Å": "Ne···O 3.08, Ne···O 3.09, Ne···O 3.16, Ne···O 3.19, Ne···Si 3.23, Ne···O 3.31", "gas's_Bader_charge": -0.01, "from_its_centre_to_the_untouched_film's_nearest_atom_Å": 3.07, "film's_largest_move_Å": "O 0.03", "film's_strain_energy_eV": 0.0, "film's_bonds_changed": "none", "film's_atoms_within_4_Å_of_that_centre": "O -0.92 0.67 2.86; O 1.64 1.11 2.38; O -0.11 2.81 1.45; O -1.92 -2.43 -0.77; Si 0.21 1.83 2.66; O -3.15 0.08 -1.02; O 0.81 -1.23 3.18; O 2.94 -1.12 1.60; Si 2.14 -0.37 2.80; O 0.04 3.44 -1.05; Si -3.28 -1.55 -0.96; Si -0.59 -0.64 3.77"}}, "cell 3": {"energy_above_the_free_gas_eV": {"r²SCAN+rVV10": -0.13, "rev-vdW-DF2": -0.09, "PBE0-D3(BJ)": -0.08, "r²SCAN": -0.06}, "r²SCAN+rVV10": {"zero-point_energy_above_the_free_gas's_eV": 0.01, "gas's_wavenumbers_per_cm": ["soft", 40, 60], "nearest_contacts_Å": "Ne···O 3.08, Ne···O 3.09, Ne···O 3.12, Ne···O 3.18, Ne···O 3.36, Ne···O 3.41", "gas's_Bader_charge": -0.01, "from_its_centre_to_the_untouched_film's_nearest_atom_Å": 3.08, "film's_largest_move_Å": "O 0.01", "film's_strain_energy_eV": 0.0, "film's_bonds_changed": "none", "film's_atoms_within_4_Å_of_that_centre": "O -2.66 0.69 -1.39; O 3.03 0.46 -0.34; O 1.90 1.83 1.67; O 0.35 -2.33 2.13; O -1.72 -1.45 -2.49; O -1.14 -0.38 3.19; Si 0.20 -1.25 3.33; Si 3.01 1.86 0.48; O 1.43 -0.22 3.28; Si -2.34 0.01 -2.83; O -1.18 3.10 1.63; Si 3.31 -0.12 -1.82; O 2.79 -1.67 -1.92; Si 1.52 1.39 3.18; O 2.49 0.72 -2.96; O 0.06 3.93 -0.60"}}, "cell 4": {"energy_above_the_free_gas_eV": {"r²SCAN+rVV10": -0.15, "rev-vdW-DF2": -0.07, "PBE0-D3(BJ)": -0.06, "r²SCAN": -0.05}, "r²SCAN+rVV10": {"zero-point_energy_above_the_free_gas's_eV": 0.01, "gas's_wavenumbers_per_cm": [40, 60, 100], "nearest_contacts_Å": "Ne···O 2.93, Ne···O 2.95, Ne···O 3.00, Ne···O 3.02, Ne···O 3.08, Ne···O 3.20", "gas's_Bader_charge": -0.02, "from_its_centre_to_the_untouched_film's_nearest_atom_Å": 2.91, "film's_largest_move_Å": "O 0.03", "film's_strain_energy_eV": 0.0, "film's_bonds_changed": "none", "film's_atoms_within_4_Å_of_that_centre": "O 2.68 -1.20 0.13; O -2.57 -0.33 -1.40; O 0.61 2.84 0.72; O -2.58 -1.02 1.19; O 2.55 1.22 1.22; O -0.66 -0.65 -3.06; O 1.10 -2.75 1.35; O 0.52 1.47 2.90; Si 1.53 2.24 1.90; O 1.90 0.25 -2.72; Si -3.40 -0.33 -0.03; Si -2.03 0.15 -2.83; Si 3.48 0.15 0.48; Si 2.36 -2.76 0.32; O -1.72 1.75 -2.81; Si 0.86 -0.68 -3.59; O 0.15 -1.54 3.57; O -3.75 1.18 0.41; Si 1.38 -2.34 2.90"}}, "cell 5": {"energy_above_the_free_gas_eV": {"r²SCAN+rVV10": -0.12, "rev-vdW-DF2": -0.09, "PBE0-D3(BJ)": -0.08, "r²SCAN": -0.05}, "r²SCAN+rVV10": {"zero-point_energy_above_the_free_gas's_eV": 0.01, "gas's_wavenumbers_per_cm": [30, 50, 50], "nearest_contacts_Å": "Ne···O 3.06, Ne···O 3.07, Ne···O 3.19, Ne···O 3.20, Ne···O 3.26, Ne···O 3.38", "gas's_Bader_charge": -0.01, "from_its_centre_to_the_untouched_film's_nearest_atom_Å": 3.05, "film's_largest_move_Å": "O 0.01", "film's_strain_energy_eV": 0.0, "film's_bonds_changed": "none", "film's_atoms_within_4_Å_of_that_centre": "O -3.01 0.51 0.22; O 2.00 -1.73 1.57; O 0.70 3.11 0.24; O 0.00 1.98 2.51; O -2.51 -1.65 -1.28; O -1.47 -2.34 1.96; O 0.47 -3.49 0.45; O 0.12 2.61 -2.43; Si -3.57 -0.93 -0.28; O 1.36 -0.12 3.54; Si 0.07 3.62 -1.16; Si 0.13 3.41 1.74; Si 1.99 -3.21 0.91"}}}, "run_times": ["r²SCAN+rVV10 relaxation and vibrations of the free gas, in VASP (1 atoms): 50 s on 16 vCPUs (AMD EPYC).", "single points in r²SCAN+rVV10, then rev-vdW-DF2, then r²SCAN, then PBE0-D3(BJ), in VASP, 16 runs (1 to 109 atoms): 209 to 2,190 s each on 16 vCPUs (AMD EPYC, Intel Xeon).", "r²SCAN+rVV10 relaxation of the film alone, in VASP, 5 runs (108 atoms): 182 to 556 s each on 16 vCPUs (AMD EPYC, Intel Xeon).", "the search for sites and paths with the learned potential PET-MAD-S 1.6, 5 runs (109 atoms): 464 to 1,844 s each on 16 vCPUs (AMD EPYC, Intel Xeon).", "r²SCAN+rVV10 relaxation of the gas at a site, in VASP, 20 runs (109 atoms): 159 to 924 s each on 16 vCPUs (AMD EPYC, Intel Xeon).", "r²SCAN+rVV10 search for the saddle at a top, in VASP, 56 runs (109 atoms): 376 to 2,707 s each on 16 vCPUs (AMD EPYC, Intel Xeon).", "r²SCAN+rVV10 relaxations from both sides of the highest top, in VASP, 5 runs (109 atoms): 490 to 1,193 s each on 16 vCPUs (AMD EPYC, Intel Xeon).", "single points in r²SCAN+rVV10, in VASP, 10 runs (108 atoms): 189 to 402 s each on 16 vCPUs (AMD EPYC, Intel Xeon).", "r²SCAN+rVV10 vibrations of the gas in the held film, in VASP, 10 runs (109 atoms): 405 to 705 s each on 16 vCPUs (AMD EPYC, Intel Xeon)."]}